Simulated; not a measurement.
{"formula": "TiNi6In", "space_group": "P-6m2", "property": "plasma frequency and Fermi velocity", "method": {"name": "r²SCAN", "program": "The DFT code and BoltzTraP2 26.3.1", "known_error": "In our tests on 28 metals, its plasma frequencies missed the measured ones by 13% in the median and were mostly too high, most of all in the magnets Fe and FeSn, at 1.7 and 2.6 times the measured."}, "notes": ["BoltzTraP2 interpolated the bands from 1260 irreducible k-points. The sums over the Fermi surface are at 300 K, without spin–orbit coupling, averaged over magnetic domains. The plasma frequency is Drude's, unscreened. All electrons are taken to have one mean free path λ, which isn't calculated. Correlations that make electrons heavier are left out.", "These are the figures of the magnetic order that is given, and can change much with that order."], "caution": "The crystal's structure or ground state is in some doubt; see the notes after the results.", "values": {"plasma_frequency_eV": 2.38, "rms_fermi_velocity_1e5_m_per_s": 1.94, "resistivity_times_mean_free_path_1e-16_ohm_m2": 19.1, "lowest_plasma_frequency_eV": 1.98, "highest_plasma_frequency_eV": 3.03, "resistivity_times_mean_free_path_along_best_axis_1e-16_ohm_m2": 11.1, "resistivity_times_mean_free_path_along_worst_axis_1e-16_ohm_m2": 29.8}, "structure": {"cell": {"a": 5.179, "c": 4.141}, "sites": [["Ti", "1a", 0, 0, 0], ["Ni", "3j", 0.509, 0.491, 0], ["Ni", "3k", 0.8289, 0.1711, 0.5], ["In", "1d", "1/3", "2/3", 0.5]], "relaxed_in": "r²SCAN", "starting_structure": "a calculated one from the Alexandria database"}, "ground_state": {"method": "r²SCAN", "program": "dft", "energy_above_hull_meV_per_atom": 85, "magnetic_order": "antiferromagnetic", "kind_of_order_is_decided_in_this_method": false}, "notes_on_the_results": {"notes": ["The plasma frequency is 1.98 eV in the ab plane and 3.03 along c, with a root mean square of 2.38. On their own k-mesh, these sums have 0.69 states per eV and atom at the Fermi level.", "The resistivity times λ is 29.8 × 10⁻¹⁶ Ω m² in the ab plane and 11.1 along c, with a harmonic mean of 19.1.", "The remaining notes are on the crystal's structure and ground state.", "Another structure of this formula, one built by analogy with a form of TiNi₆Al, in space group P4/mmm, lies 60 meV per atom below the crystal.", "The magnetic order is undecided, since the lowest states are too close to rank with confidence. Only some starts reach its moments, and DFT often gives such a metal moments that the real one lacks, so this one's may not be real."]}, "run_times": {"this_property": ["r²SCAN single point with band energies, 14 runs (16 atoms, 600 k-points, spin-polarised): from 72 s (bands at 80 k-points) to 5.3 min (bands at 160 k-points) on 16 vCPUs (Intel Xeon), summing to 32 min.", "BoltzTraP2, band interpolation and Boltzmann transport, 4 runs (16 atoms): from 6 s (24 bands, 80 irreducible k-points) to 19 s (26 bands, 1,260 irreducible k-points) on 4 vCPUs (AMD EPYC), summing to 41 s.", "Together these used 8.6 vCPU-hours."]}}